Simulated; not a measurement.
{"formula": "LaIrSb2", "space_group": "Cmmm", "property": "Bader charges", "method": {"name": "r²SCAN+rVV10, with Bader's analysis of the density", "program": "our DFT code", "known_error": "In our tests on over 100 crystals, our DFT code's and VASP's mean charges of an element differed by 0.01 e in the median, and by about 0.3 e at most, in perchlorates, where our DFT code's match a calculation with all the electrons."}, "notes": ["A Bader charge is not an oxidation state: in a salt it's usually smaller, and in an alloy it also counts how the atoms share the space.", "Our own script averages the atoms' charges, and gives any maximum of the density on a bond between two like atoms of a non-metal or metalloid to those atoms.", "Electrons between the atoms, as in an electride, count as an atom's unless the density has a maximum there.", "The values leave out spin–orbit coupling."], "values": {"mean_charges_e": {"La": 1.55, "Ir": -1.13, "Sb": -0.21}, "mean_basin_volumes_Å3": {"La": 22.5, "Ir": 25.3, "Sb": 26.5}}, "structure": {"cell": {"a": 5.858, "b": 7.995, "c": 4.306}, "sites": [["La", "2a", 0, 0, 0], ["Ir", "2b", 0.5, 0, 0], ["Sb", "4j", 0, 0.3045, 0.5]], "relaxed_in": "r²SCAN+rVV10", "starting_structure": "a calculated one from the Alexandria database"}, "ground_state": {"method": "r²SCAN+rVV10", "program": "our DFT code", "energy_above_hull_meV_per_atom": 99, "magnetic_order": "none"}, "run_times": {"this_property": ["Our DFT code, r²SCAN+rVV10 single point with Bader charges (4 atoms, 2,112 k-points): 12 s on 16 vCPUs (Intel Xeon)."]}}